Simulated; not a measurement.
{"series": "A radical breaks one of a surface atom's bonds (the etchant: X; the surface: Si(100)-(2×1), with one X on each dimer atom; the site: 1; the bond: to *Ge (a back bond); the atom's end groups: X₂; the atom's bonds to the solid: 2; the atom that the radical attacks: the reacting one; the earlier steps: 1 × X₂; the atom's replaced neighbours: 1 Ge)", "what_changes": "the halogen X", "about": "These values are gathered from the members' own records, and the series may have further members that aren't given here. A pair of members is compared in the methods that have both. The methods disagree on it if two put it in opposite orders, each by more than any stated margin, and it's otherwise too close to tell if one is within that margin. Signs are counted likewise. A percentage is null where the mean size is within the margin. Agreement between methods doesn't show that they're right.", "quantities": [{"quantity": "the largest rise on the whole way from the reactants to the products, any desorption included, in eV", "methods_and_checks": ["Plane-wave PAW DFT on slabs in the DFT code, with no zero-point terms. A learned potential proposed the structures, r²SCAN+rVV10 converged them, and any other method is a single point on those. For five abstractions of H from silanes and germane by H or Br atoms in the gas, whose measured activation energies are 0.03 to 0.22 eV, r²SCAN+rVV10 and HSE06-D3(BJ) gave no barrier, and CCSD(T) on r²SCAN+rVV10's paths was 67% too low, so all missed our mark. The highest step of one atom's removal didn't predict the measured activation energies of eight whole etches of Si and SiO₂, and missed our mark. Three of those, all by halogens or their atoms, had a stage for which no path to a stable product was found, and the other five were off by 0.8 eV on average (about 80%). RPBE has no dispersion term, so can put a state that dispersion binds, as it does a large adsorbed molecule, far too high. The methods' agreement is therefore also counted without it. A value “on a cluster” is a hybrid's on the slab, corrected to the named method on a cluster that is cut from it, and so isn't independent of that hybrid's."], "members": [{"member": "F", "note": "No saddle was found. Its own record lists a doubt. Its path was found by leading the etchant in along one line, and a free one may react elsewhere first.", "r²SCAN+rVV10": 0.0}, {"member": "Cl", "note": "Its own record lists a doubt. A search for the etchant's first reaction there has a record of its own. Its layer is crowded, and the value includes that strain or its relief. Its path was found by leading the etchant in along one line, and a free one may react elsewhere first.", "r²SCAN+rVV10": 0.08, "HSE06-D3(BJ)": 0.13, "rev-vdW-DF2": 0.04, "RPBE": 0.31, "ωB97M-V on a cluster": 0.06}]}, {"quantity": "the reaction energy, in eV", "methods_and_checks": ["Plane-wave PAW DFT on slabs in the DFT code, with no zero-point terms. A learned potential proposed the structures, r²SCAN+rVV10 converged them, and any other method is a single point on those. For five abstractions of H from silanes and germane by H or Br atoms in the gas, whose measured activation energies are 0.03 to 0.22 eV, r²SCAN+rVV10 and HSE06-D3(BJ) gave no barrier, and CCSD(T) on r²SCAN+rVV10's paths was 67% too low, so all missed our mark. The highest step of one atom's removal didn't predict the measured activation energies of eight whole etches of Si and SiO₂, and missed our mark. Three of those, all by halogens or their atoms, had a stage for which no path to a stable product was found, and the other five were off by 0.8 eV on average (about 80%). RPBE has no dispersion term, so can put a state that dispersion binds, as it does a large adsorbed molecule, far too high. The methods' agreement is therefore also counted without it. A value “on a cluster” is a hybrid's on the slab, corrected to the named method on a cluster that is cut from it, and so isn't independent of that hybrid's."], "members": [{"member": "F", "note": "Its own record lists a doubt.", "r²SCAN+rVV10": -4.23, "CCSD(T) on a cluster": -4.1, "HSE06-D3(BJ)": -3.96, "rev-vdW-DF2": -4.33, "RPBE": -3.93, "ωB97M-V on a cluster": -4.15}, {"member": "Cl", "note": "Its own record lists a doubt. A search for the etchant's first reaction there has a record of its own. Its layer is crowded, and the value includes that strain or its relief.", "r²SCAN+rVV10": -2.66, "HSE06-D3(BJ)": -2.58, "rev-vdW-DF2": -2.49, "RPBE": -1.88, "ωB97M-V on a cluster": -2.73}], "agreement": {"margin": 0.03, "all methods but CCSD(T) on a cluster and RPBE and ωB97M-V on a cluster": {"on_each_member's_sign": {"agree": 2, "disagree": 0}, "on_each_pair's_order": {"agree": 1, "disagree": 0}}, "all methods": {"on_each_member's_sign": {"agree": 2, "disagree": 0}, "on_each_pair's_order": {"agree": 1, "disagree": 0}}, "HSE06-D3(BJ) against r²SCAN+rVV10": {"on_each_member's_sign": {"agree": 2, "disagree": 0}, "on_each_pair's_order": {"agree": 1, "disagree": 0}, "mean_difference": 0.175, "mean_absolute_difference_as_percent_of_the_mean_size": 5.1, "mean_absolute_difference_in_changes_between_members_as_percent_of_their_mean_size": 12.1}, "rev-vdW-DF2 against r²SCAN+rVV10": {"on_each_member's_sign": {"agree": 2, "disagree": 0}, "on_each_pair's_order": {"agree": 1, "disagree": 0}, "mean_difference": 0.035, "mean_absolute_difference_as_percent_of_the_mean_size": 3.9, "mean_absolute_difference_in_changes_between_members_as_percent_of_their_mean_size": 17.2}, "RPBE against r²SCAN+rVV10": {"on_each_member's_sign": {"agree": 2, "disagree": 0}, "on_each_pair's_order": {"agree": 1, "disagree": 0}, "mean_difference": 0.54, "mean_absolute_difference_as_percent_of_the_mean_size": 15.7, "mean_absolute_difference_in_changes_between_members_as_percent_of_their_mean_size": 30.6}, "ωB97M-V on a cluster against r²SCAN+rVV10": {"on_each_member's_sign": {"agree": 2, "disagree": 0}, "on_each_pair's_order": {"agree": 1, "disagree": 0}, "mean_difference": 0.005, "mean_absolute_difference_as_percent_of_the_mean_size": 2.2, "mean_absolute_difference_in_changes_between_members_as_percent_of_their_mean_size": 9.6}}}]}